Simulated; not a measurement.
{"formula": "ZnSnP2", "space_group": "I-42d", "property": "the optical frequencies, with the atoms that move in each", "method": {"name": "lattice dynamics at Γ, starting from the crystal as relaxed in HSE06", "program": "our DFT code", "run_in": "HSE06", "as_run": ["Our DFT code calculated the vibrations at Γ by perturbation theory in HSE06, for the relaxed crystal. The force constants come from a coarser k-mesh than usual, and are corrected by the change that r²SCAN shows between the two."], "in_general": "The harmonic frequencies at the zone centre of the primitive cell are calculated in the ground state's own method and magnetic order, for a metal or an insulator. They leave out the longitudinal shift, anharmonicity and the rest of the zone, so they can't show that a crystal is stable. Against 15 or more crystals' measurements, r²SCAN's and HSE06's highest frequency was typically 2 or 3% off, more if soft. Our DFT code gives the force constants, or VASP the forces on displaced atoms, from which our own scripts take them. The scripts impose the crystal's symmetry and the acoustic sum rule, and find the modes."}, "notes": ["Our DFT code calculated the vibrations at Γ by perturbation theory in HSE06, for the relaxed crystal. The force constants come from a coarser k-mesh than usual, and are corrected by the change that r²SCAN shows between the two."], "values": {"lowest_optical_vibration_at_Γ_in_cm⁻¹": 87, "highest_vibration_at_Γ_without_the_longitudinal_shift_in_cm⁻¹": 361}, "structure": {"cell": {"a": 5.67, "c": 11.339}, "sites": [["Zn", "4a", 0, 0, 0], ["Sn", "4b", 0, 0, 0.5], ["P", "8d", 0.2324, 0.25, 0.125]], "relaxed_in": "HSE06", "starting_structure": "a calculated one from the Materials Project"}, "notes_on_the_results": {"notes": ["Optical vibrations at Γ in cm⁻¹, each with the element that has the largest share of its kinetic energy: 87 (×2, 45% Sn), 102 (53% Zn), 105 (46% Sn), 118 (×2, 44% Zn), 175 (×2, 66% Zn), 204 (52% Zn), 302 (100% P), 309 (100% P), 309 (×2, 80% P), 316 (74% P), 328 (×2, 79% P), 342 (100% P), 344 (×2, 86% P), 357 (89% P), 361 (89% P). In a polar crystal these are the transverse frequencies.", "Each element's frequency in cm⁻¹, if one of its atoms moved in every primitive cell, all in step, with the other atoms held, as a root mean square over sites and directions: Zn 165, Sn 166 and P 308. The root mean square of all the frequencies at Γ, with the three acoustic ones as zero, is 248 cm⁻¹."]}, "run_times": {"this_calculation": ["Our DFT code, HSE06 DFPT Γ-point phonons with their ground state (8 atoms, 32 k-points): 4.1 min on 16 vCPUs (AMD EPYC).", "Our DFT code, r²SCAN DFPT Γ-point phonons with their ground state (8 atoms, 32 k-points): 88 s on 4 vCPUs (AMD EPYC).", "Our DFT code, r²SCAN DFPT Γ-point phonons with their ground state (8 atoms, 147 k-points): 2.3 min on 16 vCPUs (Intel Xeon).", "Together these used 1.8 vCPU-hours."]}}